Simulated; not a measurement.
{"material": "amorphous Lu₂O₃ on 4H-SiC", "family": "amorphous insulators on GaN and silicon carbide", "design": {"channel": "4H-SiC", "host": "Lu", "guest": null, "share": 0.1, "nitrogen": 0}, "what": "one periodic stack of amorphous Lu₂O₃ and 4H-SiC(0001), with two interfaces", "formula": "Lu38C120H24O69Si120", "method": "Quenched from the melt with the learned potential PET-MAD, and partly relaxed in r²SCAN with the channel's inner planes held. The barriers use this stack's line-up, HSE06 edges for the channel, and dielectric-dependent PBE0 edges for the vibrating glass. The channel is two mirrored halves, whose backs are capped with hydrogen and face each other across a gap.", "check_against_measurements": {"summary": "Barriers for holes were compared with 18 photoemission values from three groups, mostly of simple oxides on GaN. A change of insulator within one group's values was 0.63 eV off, against 1.03 eV for predicting no change, but among the metal oxides alone it was hardly better than predicting no change. Barriers for electrons failed the same check (1.6 eV off, no better than no change), and oxynitrides, the interface's own dipole and the other properties are unchecked.", "properties": {"barrier for holes": {"bar": "missed, with an error in a change of 0.63 eV, where 0.5 was allowed and predicting no change gives 1.03", "least_change_taken_as_resolved": "0.65 eV"}}, "failed": {"barrier for electrons": "an error in a change of 1.63 eV, against a bar of 0.50 and 1.60 for predicting no change"}}, "known_limit": "Against 12 measured cases on GaN and SiC, ten of this method's conduction edges were within about 0.8 eV, as often high as low. MgO's was about 3 eV too low, and that of an oxide of Al and Ti 1.5 eV too high. So a change in the barrier for electrons between insulators was no better than predicting none.", "caveats": ["By our own rule, a cell is partly crystallised if its cations' strongest Bragg peak is over half a perfect crystal's. Glassy ones have 0.15 to 0.4 of it, and some lie between.", "The hybrid's gaps of these glasses can miss those of real films by about 2 eV either way. Silica's is 9.9 eV against a measured 8.9 (Afanas'ev and Stesmans, 2000), and MgO's barriers on GaN are 2.3 eV for holes and 0.1 for electrons, against a measured 1.2 and 2.8 (Supardan and colleagues, 2019)."], "caution": "Some of these results are doubtful; see the notes after them.", "quench_ps": 14.1, "partly_crystallised": false, "strongest_bragg_peak_of_the_cations": 0.389, "barriers_ev": {"electrons": -0.388, "holes": 2.745}, "r2scan_gap_at_one_k_point_ev": 2.252, "largest_force_left_ev_angstrom": 0.763, "structure_from_learned_potential": {"lattice_angstrom": [[9.228, 5.328, 0.0], [-9.228, 5.328, 0.0], [0.0, 0.0, 44.582]], "sites_fractional": [["Si", 0.9996, 0.5086, 0.6149], ["Si", 0.1724, 0.8391, 0.6154], ["Si", 0.0024, 0.0033, 0.6156], ["Si", 0.1656, 0.339, 0.6147], ["Si", 0.3315, 0.6666, 0.6157], ["Si", 0.3353, 0.1745, 0.613], ["Si", 0.4986, 0.5016, 0.616], ["Si", 0.6682, 0.8366, 0.6158], ["Si", 0.5048, 0.0007, 0.6145], ["Si", 0.6664, 0.3317, 0.6142], ["Si", 0.83, 0.6649, 0.6168], ["Si", 0.8377, 0.1751, 0.6158], ["C", 0.1686, 0.6719, 0.6009], ["C", 0.3375, 0.0052, 0.6009], ["C", 0.1653, 0.17, 0.6006], ["C", 0.3335, 0.5018, 0.6009], ["C", 0.5008, 0.8328, 0.6009], ["C", 0.5022, 0.3379, 0.6], ["C", 0.6669, 0.6694, 0.602], ["C", 0.8355, 0.0044, 0.602], ["C", 0.6693, 0.1672, 0.6005], ["C", 0.8312, 0.5021, 0.6007], ["C", 0.0001, 0.8339, 0.6024], ["C", 0.0006, 0.34, 0.6007], ["Si", 0.1671, 0.6676, 0.5585], ["Si", 0.3341, 0.0006, 0.5583], ["Si", 0.1659, 0.1672, 0.5582], ["Si", 0.3335, 0.5004, 0.5585], ["Si", 0.5001, 0.8328, 0.5585], ["Si", 0.5006, 0.3345, 0.5581], ["Si", 0.6666, 0.667, 0.5589], ["Si", 0.8336, 0.0008, 0.5589], ["Si", 0.6673, 0.1666, 0.5583], ["Si", 0.8328, 0.5006, 0.5584], ["Si", 0.9996, 0.8329, 0.559], ["Si", 0.9999, 0.3345, 0.5584], ["C", 0.1667, 0.5, 0.5442], ["C", 0.3333, 0.8333, 0.5442], ["C", 0.1667, 1.0, 0.5442], ["C", 0.3333, 0.3333, 0.5442], ["C", 0.5, 0.6667, 0.5442], ["C", 0.5, 0.1667, 0.5442], ["C", 0.6667, 0.5, 0.5442], ["C", 0.8333, 0.8333, 0.5442], ["C", 0.6667, 1.0, 0.5442], ["C", 0.8333, 0.3333, 0.5442], ["C", 0.0, 0.6667, 0.5442], ["C", 0.0, 0.1667, 0.5442], ["Si", 0.1667, 0.5, 0.5017], ["Si", 0.3333, 0.8333, 0.5017], ["Si", 0.1667, 1.0, 0.5017], ["Si", 0.3333, 0.3333, 0.5017], ["Si", 0.5, 0.6667, 0.5017], ["Si", 0.5, 0.1667, 0.5017], ["Si", 0.6667, 0.5, 0.5017], ["Si", 0.8333, 0.8333, 0.5017], ["Si", 0.6667, 1.0, 0.5017], ["Si", 0.8333, 0.3333, 0.5017], ["Si", 0.0, 0.6667, 0.5017], ["Si", 0.0, 0.1667, 0.5017], ["C", 0.1667, 0.6667, 0.4876], ["C", 0.3333, 0.0, 0.4876], ["C", 0.1667, 0.1667, 0.4876], ["C", 0.3333, 0.5, 0.4876], ["C", 0.5, 0.8333, 0.4876], ["C", 0.5, 0.3333, 0.4876], ["C", 0.6667, 0.6667, 0.4876], ["C", 0.8333, 0.0, 0.4876], ["C", 0.6667, 0.1667, 0.4876], ["C", 0.8333, 0.5, 0.4876], ["C", 0.0, 0.8333, 0.4876], ["C", 0.0, 0.3333, 0.4876], ["Si", 0.1667, 0.6667, 0.4452], ["Si", 0.3333, 0.0, 0.4452], ["Si", 0.1667, 0.1667, 0.4452], ["Si", 0.3333, 0.5, 0.4452], ["Si", 0.5, 0.8333, 0.4452], ["Si", 0.5, 0.3333, 0.4452], ["Si", 0.6667, 0.6667, 0.4452], ["Si", 0.8333, 0.0, 0.4452], ["Si", 0.6667, 0.1667, 0.4452], ["Si", 0.8333, 0.5, 0.4452], ["Si", 0.0, 0.8333, 0.4452], ["Si", 0.0, 0.3333, 0.4452], ["C", 1.0, 0.5, 0.4313], ["C", 0.1667, 0.8333, 0.4313], ["C", 0.0, 0.0, 0.4313], ["C", 0.1667, 0.3333, 0.4313], ["C", 0.3333, 0.6667, 0.4313], ["C", 0.3333, 0.1667, 0.4313], ["C", 0.5, 0.5, 0.4313], ["C", 0.6667, 0.8333, 0.4313], ["C", 0.5, 1.0, 0.4313], ["C", 0.6667, 0.3333, 0.4313], ["C", 0.8333, 0.6667, 0.4313], ["C", 0.8333, 0.1667, 0.4313], ["Si", 1.0, 0.5, 0.3888], ["Si", 0.1667, 0.8333, 0.3888], ["Si", 0.0, 0.0, 0.3888], ["Si", 0.1667, 0.3333, 0.3888], ["Si", 0.3333, 0.6667, 0.3888], ["Si", 0.3333, 0.1667, 0.3888], ["Si", 0.5, 0.5, 0.3888], ["Si", 0.6667, 0.8333, 0.3888], ["Si", 0.5, 1.0, 0.3888], ["Si", 0.6667, 0.3333, 0.3888], ["Si", 0.8333, 0.6667, 0.3888], ["Si", 0.8333, 0.1667, 0.3888], ["C", 0.1667, 0.6667, 0.3746], ["C", 0.3333, 0.0, 0.3746], ["C", 0.1667, 0.1667, 0.3746], ["C", 0.3333, 0.5, 0.3746], ["C", 0.5, 0.8333, 0.3746], ["C", 0.5, 0.3333, 0.3746], ["C", 0.6667, 0.6667, 0.3746], ["C", 0.8333, 0.0, 0.3746], ["C", 0.6667, 0.1667, 0.3746], ["C", 0.8333, 0.5, 0.3746], ["C", 0.0, 0.8333, 0.3746], ["C", 0.0, 0.3333, 0.3746], ["H", 0.1667, 0.6667, 0.3506], ["H", 0.3333, 0.0, 0.3506], ["H", 0.1667, 0.1667, 0.3506], ["H", 0.3333, 0.5, 0.3506], ["H", 0.5, 0.8333, 0.3506], ["H", 0.5, 0.3333, 0.3506], ["H", 0.6667, 0.6667, 0.3506], ["H", 0.8333, 0.0, 0.3506], ["H", 0.6667, 0.1667, 0.3506], ["H", 0.8333, 0.5, 0.3506], ["H", 0.0, 0.8333, 0.3506], ["H", 0.0, 0.3333, 0.3506], ["Si", 0.9979, 0.5017, 0.9993], ["Si", 0.1622, 0.8361, 0.0015], ["Si", 0.9987, 0.0051, 0.9992], ["Si", 0.1684, 0.3369, 0.9995], ["Si", 0.327, 0.6673, 0.0014], ["Si", 0.333, 0.1719, 0.0003], ["Si", 0.4999, 0.5073, 0.0009], ["Si", 0.6623, 0.8371, 0.9982], ["Si", 0.4904, 0.9959, 0.0001], ["Si", 0.6605, 0.33, 0.9992], ["Si", 0.8304, 0.6682, 0.9984], ["Si", 0.8331, 0.1685, 0.9998], ["C", 0.1614, 0.668, 0.0147], ["C", 0.3297, 0.0033, 0.0146], ["C", 0.166, 0.1695, 0.0142], ["C", 0.3316, 0.5024, 0.0147], ["C", 0.4959, 0.8333, 0.0144], ["C", 0.4997, 0.3376, 0.0137], ["C", 0.6668, 0.6723, 0.0136], ["C", 0.8308, 0.0016, 0.0132], ["C", 0.6631, 0.1651, 0.0131], ["C", 0.8289, 0.4984, 0.0129], ["C", 0.9955, 0.8359, 0.0137], ["C", 0.9995, 0.3355, 0.0134], ["Si", 0.1655, 0.6666, 0.0568], ["Si", 0.3327, 0.0006, 0.0567], ["Si", 0.1665, 0.167, 0.0564], ["Si", 0.333, 0.5002, 0.0567], ["Si", 0.4997, 0.8333, 0.0565], ["Si", 0.5003, 0.3342, 0.0564], ["Si", 0.6671, 0.6682, 0.0561], ["Si", 0.8328, 0.9999, 0.056], ["Si", 0.6663, 0.1665, 0.0561], ["Si", 0.8324, 0.4995, 0.0558], ["Si", 0.9988, 0.8338, 0.0562], ["Si", 0.9999, 0.3337, 0.0561], ["C", 0.1667, 0.5, 0.0705], ["C", 0.3333, 0.8333, 0.0705], ["C", 0.1667, 1.0, 0.0705], ["C", 0.3333, 0.3333, 0.0705], ["C", 0.5, 0.6667, 0.0705], ["C", 0.5, 0.1667, 0.0705], ["C", 0.6667, 0.5, 0.0705], ["C", 0.8333, 0.8333, 0.0705], ["C", 0.6667, 1.0, 0.0705], ["C", 0.8333, 0.3333, 0.0705], ["C", 0.0, 0.6667, 0.0705], ["C", 0.0, 0.1667, 0.0705], ["Si", 0.1667, 0.5, 0.113], ["Si", 0.3333, 0.8333, 0.113], ["Si", 0.1667, 1.0, 0.113], ["Si", 0.3333, 0.3333, 0.113], ["Si", 0.5, 0.6667, 0.113], ["Si", 0.5, 0.1667, 0.113], ["Si", 0.6667, 0.5, 0.113], ["Si", 0.8333, 0.8333, 0.113], ["Si", 0.6667, 1.0, 0.113], ["Si", 0.8333, 0.3333, 0.113], ["Si", 0.0, 0.6667, 0.113], ["Si", 0.0, 0.1667, 0.113], ["C", 0.1667, 0.6667, 0.1271], ["C", 0.3333, 0.0, 0.1271], ["C", 0.1667, 0.1667, 0.1271], ["C", 0.3333, 0.5, 0.1271], ["C", 0.5, 0.8333, 0.1271], ["C", 0.5, 0.3333, 0.1271], ["C", 0.6667, 0.6667, 0.1271], ["C", 0.8333, 0.0, 0.1271], ["C", 0.6667, 0.1667, 0.1271], ["C", 0.8333, 0.5, 0.1271], ["C", 0.0, 0.8333, 0.1271], ["C", 0.0, 0.3333, 0.1271], ["Si", 0.1667, 0.6667, 0.1694], ["Si", 0.3333, 0.0, 0.1694], ["Si", 0.1667, 0.1667, 0.1694], ["Si", 0.3333, 0.5, 0.1694], ["Si", 0.5, 0.8333, 0.1694], ["Si", 0.5, 0.3333, 0.1694], ["Si", 0.6667, 0.6667, 0.1694], ["Si", 0.8333, 0.0, 0.1694], ["Si", 0.6667, 0.1667, 0.1694], ["Si", 0.8333, 0.5, 0.1694], ["Si", 0.0, 0.8333, 0.1694], ["Si", 0.0, 0.3333, 0.1694], ["C", 1.0, 0.5, 0.1834], ["C", 0.1667, 0.8333, 0.1834], ["C", 0.0, 0.0, 0.1834], ["C", 0.1667, 0.3333, 0.1834], ["C", 0.3333, 0.6667, 0.1834], ["C", 0.3333, 0.1667, 0.1834], ["C", 0.5, 0.5, 0.1834], ["C", 0.6667, 0.8333, 0.1834], ["C", 0.5, 1.0, 0.1834], ["C", 0.6667, 0.3333, 0.1834], ["C", 0.8333, 0.6667, 0.1834], ["C", 0.8333, 0.1667, 0.1834], ["Si", 1.0, 0.5, 0.2259], ["Si", 0.1667, 0.8333, 0.2259], ["Si", 0.0, 0.0, 0.2259], ["Si", 0.1667, 0.3333, 0.2259], ["Si", 0.3333, 0.6667, 0.2259], ["Si", 0.3333, 0.1667, 0.2259], ["Si", 0.5, 0.5, 0.2259], ["Si", 0.6667, 0.8333, 0.2259], ["Si", 0.5, 1.0, 0.2259], ["Si", 0.6667, 0.3333, 0.2259], ["Si", 0.8333, 0.6667, 0.2259], ["Si", 0.8333, 0.1667, 0.2259], ["C", 0.1667, 0.6667, 0.2401], ["C", 0.3333, 0.0, 0.2401], ["C", 0.1667, 0.1667, 0.2401], ["C", 0.3333, 0.5, 0.2401], ["C", 0.5, 0.8333, 0.2401], ["C", 0.5, 0.3333, 0.2401], ["C", 0.6667, 0.6667, 0.2401], ["C", 0.8333, 0.0, 0.2401], ["C", 0.6667, 0.1667, 0.2401], ["C", 0.8333, 0.5, 0.2401], ["C", 0.0, 0.8333, 0.2401], ["C", 0.0, 0.3333, 0.2401], ["H", 0.1667, 0.6667, 0.2641], ["H", 0.3333, 0.0, 0.2641], ["H", 0.1667, 0.1667, 0.2641], ["H", 0.3333, 0.5, 0.2641], ["H", 0.5, 0.8333, 0.2641], ["H", 0.5, 0.3333, 0.2641], ["H", 0.6667, 0.6667, 0.2641], ["H", 0.8333, 0.0, 0.2641], ["H", 0.6667, 0.1667, 0.2641], ["H", 0.8333, 0.5, 0.2641], ["H", 0.0, 0.8333, 0.2641], ["H", 0.0, 0.3333, 0.2641], ["O", 0.8761, 0.8739, 0.7118], ["Lu", 0.2474, 0.2776, 0.8747], ["Lu", 0.8183, 0.4916, 0.935], ["O", 0.6453, 0.312, 0.9613], ["Lu", 0.0837, 0.7072, 0.8139], ["O", 0.6722, 0.8468, 0.6533], ["O", 0.1324, 0.6016, 0.8488], ["O", 0.8957, 0.5168, 0.7869], ["O", 0.0445, 0.757, 0.7243], ["Lu", 0.7555, 0.6231, 0.8664], ["O", 0.4547, 0.008, 0.7629], ["O", 0.8293, 0.6589, 0.9623], ["O", 0.8224, 0.656, 0.6544], ["O", 0.5077, 0.5353, 0.7715], ["Lu", 0.0922, 0.2606, 0.8105], ["Lu", 0.1553, 0.6914, 0.9331], ["O", 0.3358, 0.7277, 0.9069], ["Lu", 0.0148, 0.386, 0.6803], ["O", 0.0008, 0.5076, 0.9622], ["O", 0.1487, 0.5746, 0.7224], ["O", 0.1592, 0.3435, 0.6516], ["Lu", 0.3016, 0.5305, 0.7437], ["O", 0.9357, 0.753, 0.8356], ["Lu", 0.2596, 0.806, 0.7408], ["Lu", 0.6943, 0.5321, 0.7949], ["O", 0.6619, 0.3193, 0.6505], ["O", 0.6464, 0.8387, 0.9617], ["O", 0.0255, 0.2017, 0.7045], ["O", 0.3571, 0.7136, 0.7762], ["Lu", 0.7468, 0.2762, 0.8065], ["O", 0.7139, 0.5192, 0.7258], ["Lu", 0.9484, 0.4202, 0.8705], ["O", 0.0058, 0.0038, 0.6531], ["O", 0.6545, 0.4692, 0.9027], ["O", 0.9017, 0.2466, 0.8338], ["Lu", 0.6471, 0.1141, 0.9369], ["Lu", 0.5784, 0.9058, 0.7626], ["O", 0.7376, 0.1513, 0.7697], ["O", 0.2349, 0.9196, 0.838], ["O", 0.1005, 0.3685, 0.8924], ["O", 0.8176, 0.747, 0.7737], ["Lu", 0.6006, 0.2519, 0.8747], ["Lu", 0.467, 0.3648, 0.9309], ["O", 0.1134, 0.3704, 0.7698], ["Lu", 0.6266, 0.1564, 0.7269], ["O", 0.8525, 0.3312, 0.7181], ["Lu", 0.8422, 0.0184, 0.6812], ["Lu", 0.1767, 0.0148, 0.9371], ["O", 0.16, 0.841, 0.9647], ["O", 0.7795, 0.2931, 0.9051], ["O", 0.4205, 0.928, 0.7084], ["Lu", 0.6608, 0.9675, 0.8514], ["Lu", 0.4859, 0.8055, 0.6803], ["O", 0.3286, 0.6634, 0.6521], ["Lu", 0.0701, 0.964, 0.7478], ["Lu", 0.4726, 0.6763, 0.9365], ["O", 0.4979, 0.5192, 0.964], ["Lu", 0.3495, 0.8902, 0.8738], ["O", 0.8141, 0.8871, 0.8615], ["Lu", 0.9261, 0.5374, 0.7386], ["Lu", 0.2237, 0.2375, 0.6837], ["O", 0.6491, 0.8738, 0.8058], ["Lu", 0.0197, 0.2203, 0.9323], ["Lu", 0.3596, 0.0634, 0.7986], ["O", 0.2876, 0.4348, 0.8358], ["O", 0.9971, 0.5221, 0.651], ["O", 0.5661, 0.0299, 0.8916], ["O", 0.0955, 0.1042, 0.9037], ["O", 0.5075, 0.9917, 0.6513], ["O", 0.0101, 0.0244, 0.9624], ["O", 0.8367, 0.1692, 0.9622], ["O", 0.1816, 0.8839, 0.9016], ["O", 0.5104, 0.7257, 0.7251], ["Lu", 0.0628, 0.9377, 0.8665], ["O", 0.1855, 0.8577, 0.6524], ["O", 0.4988, 0.4968, 0.6526], ["Lu", 0.6327, 0.451, 0.6783], ["O", 0.4524, 0.7728, 0.8509], ["O", 0.5706, 0.3035, 0.7857], ["O", 0.9722, 0.5949, 0.9009], ["O", 0.2647, 0.1548, 0.7699], ["Lu", 0.9322, 0.199, 0.7465], ["Lu", 0.2895, 0.5713, 0.8728], ["O", 0.5036, 0.2422, 0.7066], ["O", 0.4749, 0.9886, 0.9639], ["O", 0.9646, 0.0603, 0.7795], ["O", 0.714, 0.0156, 0.72], ["O", 0.395, 0.2098, 0.8924], ["O", 0.3342, 0.187, 0.6495], ["O", 0.6236, 0.6081, 0.8311], ["O", 0.3466, 0.3952, 0.7162], ["O", 0.3946, 0.4862, 0.9037], ["O", 0.1742, 0.3388, 0.963], ["Lu", 0.0071, 0.8234, 0.6804], ["O", 0.3121, 0.6623, 0.9648], ["Lu", 0.8526, 0.8834, 0.8106], ["Lu", 0.444, 0.3204, 0.7474], ["Lu", 0.4552, 0.6388, 0.8113], ["O", 0.8521, 0.1893, 0.6529], ["O", 0.5662, 0.1129, 0.8347], ["O", 0.1891, 0.0324, 0.705], ["O", 0.1639, 0.8645, 0.7779], ["Lu", 0.6961, 0.7029, 0.7337], ["Lu", 0.3686, 0.0442, 0.6766], ["O", 0.7555, 0.4308, 0.8459], ["O", 0.1285, 0.1218, 0.8403], ["O", 0.3404, 0.1826, 0.9631]]}, "structure_after_r2scan": {"lattice_angstrom": [[9.228, 5.328, 0.0], [-9.228, 5.328, 0.0], [0.0, 0.0, 44.582]], "sites_fractional": [["Si", 0.9994, 0.5067, 0.6152], ["Si", 0.1713, 0.8369, 0.6147], ["Si", 0.0028, 0.0, 0.6157], ["Si", 0.166, 0.3378, 0.6149], ["Si", 0.3301, 0.6639, 0.6149], ["Si", 0.3395, 0.1727, 0.6141], ["Si", 0.4991, 0.5022, 0.6154], ["Si", 0.6675, 0.8332, 0.6151], ["Si", 0.5043, 0.9977, 0.6149], ["Si", 0.6687, 0.3318, 0.6143], ["Si", 0.827, 0.6613, 0.6155], ["Si", 0.8365, 0.1716, 0.6157], ["C", 0.1675, 0.6698, 0.6006], ["C", 0.3379, 0.0035, 0.6012], ["C", 0.168, 0.1685, 0.6019], ["C", 0.3325, 0.4998, 0.6006], ["C", 0.5004, 0.831, 0.6008], ["C", 0.503, 0.3368, 0.6004], ["C", 0.6662, 0.6678, 0.6009], ["C", 0.8362, 0.0022, 0.6021], ["C", 0.6685, 0.1651, 0.6008], ["C", 0.8323, 0.5004, 0.6003], ["C", 0.9995, 0.8319, 0.6021], ["C", 0.0003, 0.3378, 0.601], ["Si", 0.1666, 0.6671, 0.5584], ["Si", 0.3344, 0.0006, 0.5584], ["Si", 0.1667, 0.167, 0.5587], ["Si", 0.3331, 0.4999, 0.5584], ["Si", 0.5, 0.8326, 0.5584], ["Si", 0.5006, 0.3342, 0.5583], ["Si", 0.6663, 0.6666, 0.5585], ["Si", 0.8338, 0.0004, 0.5588], ["Si", 0.6671, 0.1662, 0.5584], ["Si", 0.8331, 0.5001, 0.5583], ["Si", 0.9994, 0.8326, 0.5588], ["Si", 0.9998, 0.3343, 0.5586], ["C", 0.1667, 0.5, 0.5442], ["C", 0.3333, 0.8333, 0.5442], ["C", 0.1667, 1.0, 0.5442], ["C", 0.3333, 0.3333, 0.5442], ["C", 0.5, 0.6667, 0.5442], ["C", 0.5, 0.1667, 0.5442], ["C", 0.6667, 0.5, 0.5442], ["C", 0.8333, 0.8333, 0.5442], ["C", 0.6667, 1.0, 0.5442], ["C", 0.8333, 0.3333, 0.5442], ["C", 0.0, 0.6667, 0.5442], ["C", 0.0, 0.1667, 0.5442], ["Si", 0.1667, 0.5, 0.5017], ["Si", 0.3333, 0.8333, 0.5017], ["Si", 0.1667, 1.0, 0.5017], ["Si", 0.3333, 0.3333, 0.5017], ["Si", 0.5, 0.6667, 0.5017], ["Si", 0.5, 0.1667, 0.5017], ["Si", 0.6667, 0.5, 0.5017], ["Si", 0.8333, 0.8333, 0.5017], ["Si", 0.6667, 1.0, 0.5017], ["Si", 0.8333, 0.3333, 0.5017], ["Si", 0.0, 0.6667, 0.5017], ["Si", 0.0, 0.1667, 0.5017], ["C", 0.1667, 0.6667, 0.4876], ["C", 0.3333, 0.0, 0.4876], ["C", 0.1667, 0.1667, 0.4876], ["C", 0.3333, 0.5, 0.4876], ["C", 0.5, 0.8333, 0.4876], ["C", 0.5, 0.3333, 0.4876], ["C", 0.6667, 0.6667, 0.4876], ["C", 0.8333, 0.0, 0.4876], ["C", 0.6667, 0.1667, 0.4876], ["C", 0.8333, 0.5, 0.4876], ["C", 0.0, 0.8333, 0.4876], ["C", 0.0, 0.3333, 0.4876], ["Si", 0.1667, 0.6667, 0.4452], ["Si", 0.3333, 0.0, 0.4452], ["Si", 0.1667, 0.1667, 0.4452], ["Si", 0.3333, 0.5, 0.4452], ["Si", 0.5, 0.8333, 0.4452], ["Si", 0.5, 0.3333, 0.4452], ["Si", 0.6667, 0.6667, 0.4452], ["Si", 0.8333, 0.0, 0.4452], ["Si", 0.6667, 0.1667, 0.4452], ["Si", 0.8333, 0.5, 0.4452], ["Si", 0.0, 0.8333, 0.4452], ["Si", 0.0, 0.3333, 0.4452], ["C", 1.0, 0.5, 0.4313], ["C", 0.1667, 0.8333, 0.4313], ["C", 0.0, 0.0, 0.4313], ["C", 0.1667, 0.3333, 0.4313], ["C", 0.3333, 0.6667, 0.4313], ["C", 0.3333, 0.1667, 0.4313], ["C", 0.5, 0.5, 0.4313], ["C", 0.6667, 0.8333, 0.4313], ["C", 0.5, 1.0, 0.4313], ["C", 0.6667, 0.3333, 0.4313], ["C", 0.8333, 0.6667, 0.4313], ["C", 0.8333, 0.1667, 0.4313], ["Si", 1.0, 0.5, 0.3888], ["Si", 0.1667, 0.8333, 0.3888], ["Si", 0.0, 0.0, 0.3888], ["Si", 0.1667, 0.3333, 0.3888], ["Si", 0.3333, 0.6667, 0.3888], ["Si", 0.3333, 0.1667, 0.3888], ["Si", 0.5, 0.5, 0.3888], ["Si", 0.6667, 0.8333, 0.3888], ["Si", 0.5, 1.0, 0.3888], ["Si", 0.6667, 0.3333, 0.3888], ["Si", 0.8333, 0.6667, 0.3888], ["Si", 0.8333, 0.1667, 0.3888], ["C", 0.1667, 0.6667, 0.3746], ["C", 0.3333, 0.0, 0.3746], ["C", 0.1667, 0.1667, 0.3746], ["C", 0.3333, 0.5, 0.3746], ["C", 0.5, 0.8333, 0.3746], ["C", 0.5, 0.3333, 0.3746], ["C", 0.6667, 0.6667, 0.3746], ["C", 0.8333, 0.0, 0.3746], ["C", 0.6667, 0.1667, 0.3746], ["C", 0.8333, 0.5, 0.3746], ["C", 0.0, 0.8333, 0.3746], ["C", 0.0, 0.3333, 0.3746], ["H", 0.1667, 0.6667, 0.3506], ["H", 0.3333, 0.0, 0.3506], ["H", 0.1667, 0.1667, 0.3506], ["H", 0.3333, 0.5, 0.3506], ["H", 0.5, 0.8333, 0.3506], ["H", 0.5, 0.3333, 0.3506], ["H", 0.6667, 0.6667, 0.3506], ["H", 0.8333, 0.0, 0.3506], ["H", 0.6667, 0.1667, 0.3506], ["H", 0.8333, 0.5, 0.3506], ["H", 0.0, 0.8333, 0.3506], ["H", 0.0, 0.3333, 0.3506], ["Si", 0.9981, 0.4975, 0.0001], ["Si", 0.1632, 0.831, 0.0009], ["Si", 0.0014, 0.0001, 0.9989], ["Si", 0.1677, 0.3336, 0.9997], ["Si", 0.3281, 0.6647, 0.0011], ["Si", 0.3311, 0.1678, 0.001], ["Si", 0.4985, 0.5016, 0.0012], ["Si", 0.6619, 0.8337, 0.9975], ["Si", 0.4931, 0.9985, 0.9996], ["Si", 0.6603, 0.3296, 1.0], ["Si", 0.8313, 0.6619, 0.9968], ["Si", 0.8345, 0.1661, 0.0001], ["C", 0.163, 0.6649, 0.0147], ["C", 0.3298, 0.9997, 0.0143], ["C", 0.1649, 0.1664, 0.0144], ["C", 0.3318, 0.5, 0.0146], ["C", 0.4971, 0.8329, 0.0134], ["C", 0.4978, 0.334, 0.0145], ["C", 0.6674, 0.6693, 0.0123], ["C", 0.8315, 0.9974, 0.0125], ["C", 0.6648, 0.1644, 0.0132], ["C", 0.83, 0.4966, 0.0134], ["C", 0.996, 0.8309, 0.0129], ["C", 0.9998, 0.3323, 0.0138], ["Si", 0.1658, 0.6662, 0.0567], ["Si", 0.3327, 0.9999, 0.0566], ["Si", 0.1662, 0.1665, 0.0565], ["Si", 0.3328, 0.4997, 0.0567], ["Si", 0.4999, 0.8333, 0.0561], ["Si", 0.4997, 0.3336, 0.0567], ["Si", 0.6675, 0.6679, 0.0556], ["Si", 0.8327, 0.9988, 0.0558], ["Si", 0.6666, 0.1663, 0.0561], ["Si", 0.8327, 0.4995, 0.056], ["Si", 0.9986, 0.8326, 0.0558], ["Si", 0.9999, 0.333, 0.0563], ["C", 0.1667, 0.5, 0.0705], ["C", 0.3333, 0.8333, 0.0705], ["C", 0.1667, 1.0, 0.0705], ["C", 0.3333, 0.3333, 0.0705], ["C", 0.5, 0.6667, 0.0705], ["C", 0.5, 0.1667, 0.0705], ["C", 0.6667, 0.5, 0.0705], ["C", 0.8333, 0.8333, 0.0705], ["C", 0.6667, 1.0, 0.0705], ["C", 0.8333, 0.3333, 0.0705], ["C", 0.0, 0.6667, 0.0705], ["C", 0.0, 0.1667, 0.0705], ["Si", 0.1667, 0.5, 0.113], ["Si", 0.3333, 0.8333, 0.113], ["Si", 0.1667, 1.0, 0.113], ["Si", 0.3333, 0.3333, 0.113], ["Si", 0.5, 0.6667, 0.113], ["Si", 0.5, 0.1667, 0.113], ["Si", 0.6667, 0.5, 0.113], ["Si", 0.8333, 0.8333, 0.113], ["Si", 0.6667, 1.0, 0.113], ["Si", 0.8333, 0.3333, 0.113], ["Si", 0.0, 0.6667, 0.113], ["Si", 0.0, 0.1667, 0.113], ["C", 0.1667, 0.6667, 0.1271], ["C", 0.3333, 0.0, 0.1271], ["C", 0.1667, 0.1667, 0.1271], ["C", 0.3333, 0.5, 0.1271], ["C", 0.5, 0.8333, 0.1271], ["C", 0.5, 0.3333, 0.1271], ["C", 0.6667, 0.6667, 0.1271], ["C", 0.8333, 0.0, 0.1271], ["C", 0.6667, 0.1667, 0.1271], ["C", 0.8333, 0.5, 0.1271], ["C", 0.0, 0.8333, 0.1271], ["C", 0.0, 0.3333, 0.1271], ["Si", 0.1667, 0.6667, 0.1694], ["Si", 0.3333, 0.0, 0.1694], ["Si", 0.1667, 0.1667, 0.1694], ["Si", 0.3333, 0.5, 0.1694], ["Si", 0.5, 0.8333, 0.1694], ["Si", 0.5, 0.3333, 0.1694], ["Si", 0.6667, 0.6667, 0.1694], ["Si", 0.8333, 0.0, 0.1694], ["Si", 0.6667, 0.1667, 0.1694], ["Si", 0.8333, 0.5, 0.1694], ["Si", 0.0, 0.8333, 0.1694], ["Si", 0.0, 0.3333, 0.1694], ["C", 1.0, 0.5, 0.1834], ["C", 0.1667, 0.8333, 0.1834], ["C", 0.0, 0.0, 0.1834], ["C", 0.1667, 0.3333, 0.1834], ["C", 0.3333, 0.6667, 0.1834], ["C", 0.3333, 0.1667, 0.1834], ["C", 0.5, 0.5, 0.1834], ["C", 0.6667, 0.8333, 0.1834], ["C", 0.5, 1.0, 0.1834], ["C", 0.6667, 0.3333, 0.1834], ["C", 0.8333, 0.6667, 0.1834], ["C", 0.8333, 0.1667, 0.1834], ["Si", 1.0, 0.5, 0.2259], ["Si", 0.1667, 0.8333, 0.2259], ["Si", 0.0, 0.0, 0.2259], ["Si", 0.1667, 0.3333, 0.2259], ["Si", 0.3333, 0.6667, 0.2259], ["Si", 0.3333, 0.1667, 0.2259], ["Si", 0.5, 0.5, 0.2259], ["Si", 0.6667, 0.8333, 0.2259], ["Si", 0.5, 1.0, 0.2259], ["Si", 0.6667, 0.3333, 0.2259], ["Si", 0.8333, 0.6667, 0.2259], ["Si", 0.8333, 0.1667, 0.2259], ["C", 0.1667, 0.6667, 0.2401], ["C", 0.3333, 0.0, 0.2401], ["C", 0.1667, 0.1667, 0.2401], ["C", 0.3333, 0.5, 0.2401], ["C", 0.5, 0.8333, 0.2401], ["C", 0.5, 0.3333, 0.2401], ["C", 0.6667, 0.6667, 0.2401], ["C", 0.8333, 0.0, 0.2401], ["C", 0.6667, 0.1667, 0.2401], ["C", 0.8333, 0.5, 0.2401], ["C", 0.0, 0.8333, 0.2401], ["C", 0.0, 0.3333, 0.2401], ["H", 0.1667, 0.6667, 0.2641], ["H", 0.3333, 0.0, 0.2641], ["H", 0.1667, 0.1667, 0.2641], ["H", 0.3333, 0.5, 0.2641], ["H", 0.5, 0.8333, 0.2641], ["H", 0.5, 0.3333, 0.2641], ["H", 0.6667, 0.6667, 0.2641], ["H", 0.8333, 0.0, 0.2641], ["H", 0.6667, 0.1667, 0.2641], ["H", 0.8333, 0.5, 0.2641], ["H", 0.0, 0.8333, 0.2641], ["H", 0.0, 0.3333, 0.2641], ["O", 0.8874, 0.866, 0.7101], ["Lu", 0.2472, 0.2333, 0.8768], ["Lu", 0.8203, 0.4618, 0.9351], ["O", 0.6412, 0.321, 0.9631], ["Lu", 0.0598, 0.6386, 0.8138], ["O", 0.6707, 0.8396, 0.6527], ["O", 0.1022, 0.5108, 0.8435], ["O", 0.8719, 0.4685, 0.785], ["O", 0.0448, 0.7323, 0.7212], ["Lu", 0.7374, 0.564, 0.862], ["O", 0.4346, 0.9557, 0.766], ["O", 0.8301, 0.6422, 0.9606], ["O", 0.8156, 0.6526, 0.6525], ["O", 0.4615, 0.4595, 0.7697], ["Lu", 0.1317, 0.2, 0.8055], ["Lu", 0.1547, 0.6698, 0.9329], ["O", 0.3249, 0.6848, 0.9051], ["Lu", 0.0062, 0.3725, 0.6805], ["O", 0.0021, 0.4979, 0.9632], ["O", 0.1334, 0.5329, 0.7224], ["O", 0.1561, 0.3376, 0.652], ["Lu", 0.2987, 0.4883, 0.7407], ["O", 0.9258, 0.7015, 0.8357], ["Lu", 0.248, 0.7601, 0.7414], ["Lu", 0.6635, 0.4794, 0.7841], ["O", 0.6694, 0.3232, 0.6504], ["O", 0.6426, 0.8381, 0.9593], ["O", 0.0154, 0.1867, 0.7045], ["O", 0.3481, 0.6632, 0.7742], ["Lu", 0.7151, 0.2248, 0.8088], ["O", 0.718, 0.504, 0.7192], ["Lu", 0.9319, 0.3555, 0.8718], ["O", 0.009, 0.9975, 0.6539], ["O", 0.6545, 0.4311, 0.9015], ["O", 0.8293, 0.1577, 0.8401], ["Lu", 0.6519, 0.0367, 0.9363], ["Lu", 0.5674, 0.8636, 0.7624], ["O", 0.7314, 0.103, 0.7737], ["O", 0.2133, 0.8408, 0.838], ["O", 0.0949, 0.316, 0.8913], ["O", 0.8015, 0.7021, 0.7676], ["Lu", 0.5911, 0.2051, 0.8791], ["Lu", 0.479, 0.3443, 0.9339], ["O", 0.1244, 0.319, 0.7683], ["Lu", 0.6211, 0.1356, 0.7336], ["O", 0.8431, 0.299, 0.7218], ["Lu", 0.8341, 0.0072, 0.6809], ["Lu", 0.1948, 0.0006, 0.9354], ["O", 0.1638, 0.8279, 0.9641], ["O", 0.7682, 0.2429, 0.9087], ["O", 0.4004, 0.8873, 0.709], ["Lu", 0.6711, 0.9312, 0.8502], ["Lu", 0.4813, 0.7844, 0.6796], ["O", 0.322, 0.657, 0.6512], ["Lu", 0.0533, 0.9167, 0.7484], ["Lu", 0.4636, 0.6457, 0.9357], ["O", 0.4945, 0.5059, 0.9642], ["Lu", 0.3547, 0.8511, 0.8724], ["O", 0.8092, 0.8421, 0.859], ["Lu", 0.9142, 0.5104, 0.7374], ["Lu", 0.1971, 0.203, 0.6811], ["O", 0.6353, 0.8225, 0.8046], ["Lu", 0.0215, 0.1894, 0.9344], ["Lu", 0.3282, 0.9968, 0.8027], ["O", 0.2937, 0.3856, 0.836], ["O", 0.9978, 0.5182, 0.6517], ["O", 0.5726, 0.9785, 0.8901], ["O", 0.0835, 0.0577, 0.9027], ["O", 0.5038, 0.9818, 0.6518], ["O", 0.0193, 0.0141, 0.9619], ["O", 0.8417, 0.1618, 0.9626], ["O", 0.1861, 0.8512, 0.9011], ["O", 0.5039, 0.689, 0.7233], ["Lu", 0.0561, 0.8862, 0.8668], ["O", 0.1813, 0.8543, 0.6519], ["O", 0.4983, 0.5028, 0.6518], ["Lu", 0.5786, 0.4003, 0.679], ["O", 0.4365, 0.7219, 0.8488], ["O", 0.5693, 0.2529, 0.7731], ["O", 0.979, 0.5464, 0.9003], ["O", 0.2397, 0.1109, 0.7783], ["Lu", 0.924, 0.1655, 0.748], ["Lu", 0.2741, 0.5222, 0.8717], ["O", 0.5041, 0.2042, 0.7075], ["O", 0.4848, 0.0005, 0.9628], ["O", 0.9513, 0.0082, 0.7804], ["O", 0.7015, 0.9838, 0.7205], ["O", 0.3884, 0.1668, 0.8996], ["O", 0.3491, 0.1827, 0.6517], ["O", 0.6279, 0.5678, 0.8233], ["O", 0.3534, 0.3624, 0.7105], ["O", 0.3954, 0.4545, 0.9032], ["O", 0.1719, 0.3335, 0.963], ["Lu", 0.9933, 0.7897, 0.6777], ["O", 0.3176, 0.6582, 0.9642], ["Lu", 0.8294, 0.8158, 0.8087], ["Lu", 0.388, 0.2388, 0.7439], ["Lu", 0.44, 0.5892, 0.81], ["O", 0.849, 0.1793, 0.6529], ["O", 0.5163, 0.0729, 0.8359], ["O", 0.2077, 0.043, 0.7134], ["O", 0.1386, 0.8065, 0.7781], ["Lu", 0.7014, 0.6871, 0.7262], ["Lu", 0.3623, 0.0178, 0.6791], ["O", 0.7411, 0.3737, 0.8475], ["O", 0.1619, 0.0751, 0.841], ["O", 0.3342, 0.1732, 0.964]]}, "definitions": "The barrier for holes is the channel's valence edge less the insulator's, and that for electrons is the insulator's conduction edge less the channel's. By our own rule, the glass's valence edge passes over one filled level for every 20 anions, which in oxides usually puts it 0.2 to 0.7 eV under the highest, and with nitrogen can put it further. Its conduction edge passes over up to as many empty levels that are spread over fewer than ten atoms.", "notes_on_the_results": {"caveats": ["Half or more of this design's stacks partly crystallised, so its mean barriers aren't those of a wholly amorphous insulator."]}, "run_times": ["r²SCAN and HSE06 on the channel's crystal (8 atoms): 8 s on 16 vCPUs (Intel Xeon).", "melt, quench and vibrations of the glass with PET-MAD, 6 runs (100 atoms): 776 to 1,995 s each on 4 vCPUs (AMD EPYC, Intel Xeon).", "r²SCAN relaxation of the glass in the DFT code, 6 runs (100 atoms): 135 to 831 s each on 16 vCPUs (AMD EPYC).", "levels of the glass in the DFT code, once with HSE06 and twice with dielectric-dependent PBE0, 6 runs (100 atoms): 531 to 915 s each on 16 vCPUs (AMD EPYC, Intel Xeon).", "melt and quench of the insulator on the channel with PET-MAD, 10 runs (275 atoms): 764 to 1,769 s each on 16 vCPUs (AMD EPYC, Intel Xeon).", "r²SCAN relaxation of the stack in the DFT code, 10 runs (371 atoms): 278 to 1,493 s each on 16 vCPUs (AMD EPYC, Intel Xeon)."]}